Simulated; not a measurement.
{"formula": "CrV3S6", "space_group": "P-1", "property": "band gap", "method": {"name": "HSE06, without phonons or spin–orbit coupling", "program": "dft", "known_error": "In our tests on 44 magnetic insulators of 3d metals, HSE06 missed the measured gap, mostly an edge of absorption, by 0.7 eV on average, and was usually too wide."}, "notes": ["Whether the gap is direct is judged in the zone of the magnetic cell, which is twice as large as the crystal's primitive cell and folds its bands.", "HSE06 can open a false gap in a magnetic chalcogenide, pnictide or intermetallic compound of V, Cr, Fe, Co or Ni that is really a metal, or make a real gap far too wide: in one of our tests three times the measured one.", "The remaining notes are on the crystal's structure and ground state.", "Without a U, r²SCAN can turn an insulating sulfide or selenide with moments into a metal, as r²SCAN did GaV₄S₈ in our tests, though most such metals had no gap in HSE06 either.", "r²SCAN can give a metal moments that are too large, or that the real one lacks, and can choose the wrong order."], "caution": "The crystal's structure or ground state is in some doubt; see the notes after the results.", "values": {"band_gap_eV": 1.13, "gap_type": "direct", "least_direct_gap_eV": 1.13}, "structure": {"cell": {"a": 5.856, "b": 5.934, "c": 6.562, "alpha": 90.07, "beta": 115.7, "gamma": 120.33}, "sites": [["Cr", "1a", 0, 0, 0], ["V", "1g", 0, 0.5, 0.5], ["V", "2i", 0.3631, 0.1835, 0.5141], ["S", "2i", 0.1507, 0.9136, 0.739], ["S", "2i", 0.1599, 0.7493, 0.2454], ["S", "2i", 0.5008, 0.5901, 0.7514]], "relaxed_in": "r²SCAN", "starting_structure": "a calculated one from the Alexandria database"}, "ground_state": {"method": "r²SCAN", "program": "dft", "energy_above_hull_meV_per_atom": 39, "band_gap_eV": 0.0, "magnetic_order": "antiferromagnetic"}, "notes_on_the_results": {"notes": ["The structure was relaxed as a metal's, since r²SCAN leaves it no gap.", "The remaining notes are on the crystal's structure and ground state.", "Against the structure on which the magnetic orders were first compared, the lowest one's relaxation strains the crystal by up to 1.8% and shifts atoms by up to 0.13 Å."]}, "run_times": {"this_property": ["HSE06 single point with band energies (20 atoms, 48 k-points, bands at 11 k-points, spin-polarised): 1.7 min on 32 vCPUs (AMD EPYC)."]}}